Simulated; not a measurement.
{"material": "amorphous SiO₂/largely crystalline HfO₂ with an oxide layer of Y, at 3.6×10¹⁴ cations/cm²", "family": "thinner and thicker dipole layers between amorphous silica and largely crystalline hafnia", "design": {"dopant": "Y", "codopant": null, "share": 50, "cations": 4}, "added_cations_1e14_per_cm2": {"Y": 3.63}, "method": "Learned potentials made this structure. NEP89 quenched the two films, and PET-MAD relaxed them, and then, with every mass set to 25 u, melted the middle of the stack at 5000 K, held it at 3200 K for 4.5 ps, cooled it to 1400 K in 9 ps and then to 100 K, and relaxed it. r²SCAN at 500 eV (PAW, Γ point, dipole correction) then relaxed it for up to 12 steps, towards 0.12 eV/Å. Atoms tagged 0 stayed where the potentials put them, and those tagged 2 moved as one body. The undoped stacks' and crystalline oxides' values were calculated beforehand in the DFT code, with the same PAW files. A threshold shift is the vacuum step of a blank, which is the same stack with a layer of HfO₂, less this stack's. The blank's layer has as many cations as this one. What HSE06 adds to the blank is taken from a blank with eight. No cell was tested for whether bonds still join the silica to the hafnia.", "check_against_measurements": "At this dose the method failed its check. With La, Al and Y, mean shifts from the blank were 0.165 V off, where predicting no shift gives 0.166, though the three came out in the measured order. From the stack with no layer, which wasn't the check's zero, they were 0.05 V off. The measured values were interpolated or scaled from other doses, and the other elements and quantities are unchecked at this one. Measured with Y alone, in other stacks: −0.14 V for 0.1 nm of its oxide, and −0.22 V for 0.7 nm (Zheng et al., IEEE Transactions on Electron Devices, 2022).", "limits": "There is no silicon channel, gate metal or fixed charge, and the layer was put at the interface by hand. The potentials have no explicit long-range electrostatics. PET-MAD's energies favour large dipoles more than r²SCAN's do, so it probably exaggerates differences between layers. The slab's free faces can set its gap. The melt's height is fixed by an assumed volume for each oxide, which the added thickness mostly repeats.", "note": "This is one small glass. Its step scatters from glass to glass by 0.6 to 1.2 V, depending on the layer, so only the mean of many is a prediction. A state's shares are as the DFT code divides it among the atoms, and another division would give other shares.", "zero_of_the_shifts": "The blank only adds HfO₂ to HfO₂, which should shift nothing, yet its vacuum step lies 0.21 ± 0.05 V from that of the stack with no layer, for an unknown cause. So the zero of these shifts is unsure by about that much, and those from the blank were mostly more negative than the measured ones. This layer's mean shift is negative from the blank and positive from the stack with no layer, so the calculation doesn't show which way it moves a threshold.", "threshold_shift_of_all_cells_V": {"mean": -0.165, "standard_error": 0.071, "cells": 128, "mean_from_the_stack_with_no_layer": 0.048}, "r2SCAN": {"vacuum_step_hafnia_less_silica_eV": -1.717, "slab_gap_eV": 4.29, "highest_filled_state_shares": {"O": 0.94, "Si": 0.0, "Hf": 0.04, "Y": 0.01}, "lowest_empty_state_shares": {"O": 0.38, "Si": 0.0, "Hf": 0.62, "Y": 0.0}, "threshold_shift_V": 0.146, "largest_force_left_eV_per_angstrom": 0.045, "dopants": {"Y": {"effective_coordination_number": 5.2, "oxygen_bond_angstrom": 2.273, "share_of_its_oxygens_on_Si": 0.5, "share_of_its_oxygens_on_Hf": 0.75}}, "Si_O_Si_bridges": 43, "oxygens_on_one_Si": 10, "O_O_bonds": 0}, "structure_from_the_learned_potentials": {"cell_angstrom": [10.5, 10.5, 28.0], "elements": "O O O O O Si Si O O O O O O O Si O O Si O O O Si Si Si Si O O Si O O O Si O Si O O O O O O O Si O O O Si O Si O O Si Si O O Si O Si O O Si Si O O O Si O Si O O Si O Si Hf Hf Hf Hf Hf O O O O Hf O O Hf O Hf Hf Hf O O O O Hf O Hf O O O O O O O O O O O O O O O Hf Hf O Hf O Hf O O O Hf O Hf O O O O Hf O Hf O Hf Hf Hf O O O O O O O O O Hf Y O O O O O Y O Y Y", "tags": "1110111100111110000111101000101100000110110110000100000100101100011000012121212121222121221112221112222122112112122122121111221111112122122122111111111111", "positions_angstrom": [[3.477, 8.898, 13.322], [2.569, 9.217, 10.892], [2.061, 4.622, 10.259], [6.349, 4.383, 5.951], [6.906, 9.004, 9.494], [3.339, 8.158, 11.919], [3.065, 5.131, 11.415], [4.783, 7.841, 11.21], [3.03, 7.819, 6.304], [0.044, 4.913, 8.682], [0.135, 0.312, 10.07], [8.038, 2.925, 12.394], [8.296, 0.284, 11.217], [6.608, 6.189, 12.087], [9.901, 9.216, 14.049], [4.617, 9.996, 6.472], [5.6, 1.878, 5.958], [1.66, 4.864, 8.738], [2.139, 3.711, 7.706], [4.513, 5.292, 10.714], [7.356, 8.758, 12.225], [7.187, 3.758, 13.528], [2.613, 9.715, 9.343], [7.954, 4.515, 6.216], [5.593, 6.47, 10.887], [3.749, 8.804, 8.652], [10.024, 2.492, 7.637], [2.183, 3.877, 6.085], [7.152, 2.68, 14.769], [4.959, 3.397, 8.031], [10.334, 9.731, 12.546], [9.519, 3.239, 11.708], [3.728, 3.622, 5.655], [8.817, 10.15, 6.352], [9.662, 0.844, 5.62], [1.021, 2.878, 5.49], [1.15, 9.013, 8.65], [7.932, 5.116, 14.003], [6.425, 6.484, 9.5], [2.187, 6.271, 8.143], [10.233, 4.484, 12.354], [4.57, 2.826, 12.183], [5.723, 0.973, 8.43], [9.311, 8.616, 10.164], [3.194, 0.832, 9.124], [6.803, 7.678, 8.502], [1.872, 5.429, 5.676], [10.202, 9.527, 9.134], [5.679, 7.827, 7.333], [4.748, 1.407, 12.988], [5.149, 3.364, 6.403], [10.038, 2.383, 6.009], [9.385, 9.998, 7.853], [8.171, 4.303, 7.831], [5.798, 0.552, 6.848], [4.766, 2.444, 10.574], [9.48, 3.697, 8.579], [8.848, 3.365, 5.469], [10.291, 1.84, 12.171], [4.233, 8.568, 7.138], [7.891, 9.207, 10.764], [9.241, 3.19, 10.103], [7.244, 10.468, 6.468], [8.555, 5.945, 5.699], [9.135, 7.288, 6.418], [3.243, 3.787, 12.36], [4.553, 1.948, 9.039], [8.223, 7.359, 7.777], [0.26, 7.228, 6.596], [1.817, 6.752, 6.631], [8.934, 8.699, 5.617], [9.958, 0.412, 11.519], [0.874, 1.312, 22.094], [5.063, 4.926, 18.359], [3.469, 3.062, 21.01], [4.577, 8.33, 18.31], [8.717, 6.562, 20.986], [4.181, 3.023, 18.689], [2.352, 4.811, 20.714], [1.65, 5.652, 15.253], [7.597, 4.813, 20.702], [0.398, 1.336, 15.295], [4.84, 3.066, 22.483], [7.282, 10.056, 22.52], [6.134, 1.311, 22.106], [9.827, 3.052, 15.166], [3.47, 6.564, 21.007], [7.475, 10.204, 16.51], [8.715, 10.062, 20.985], [2.026, 3.06, 22.531], [3.612, 6.471, 18.886], [3.469, 8.051, 16.715], [8.565, 10.106, 14.457], [6.134, 4.812, 22.103], [10.084, 3.062, 22.461], [0.878, 4.81, 22.096], [9.503, 7.604, 13.979], [9.137, 1.032, 16.656], [9.178, 5.12, 16.618], [4.879, 1.318, 20.524], [4.879, 8.312, 20.523], [7.283, 6.562, 22.517], [2.025, 6.562, 22.523], [6.015, 9.682, 17.79], [7.598, 8.312, 20.699], [10.126, 1.316, 20.505], [6.842, 1.608, 17.396], [9.264, 3.101, 18.561], [10.127, 8.316, 20.506], [4.002, 4.947, 16.71], [6.773, 7.201, 15.334], [6.136, 8.31, 22.101], [8.164, 3.044, 16.608], [7.282, 3.063, 22.519], [0.878, 8.313, 22.094], [6.052, 6.816, 18.217], [3.467, 10.065, 21.006], [4.838, 10.065, 22.478], [0.731, 6.883, 17.89], [2.023, 10.063, 22.527], [2.444, 6.319, 16.889], [8.858, 6.547, 18.865], [5.045, 1.092, 18.29], [4.058, 1.203, 16.629], [10.085, 6.563, 22.461], [4.838, 6.564, 22.483], [1.07, 1.796, 17.108], [7.605, 6.514, 17.028], [3.761, 10.092, 18.952], [7.511, 7.138, 13.55], [2.218, 1.764, 14.731], [10.297, 4.988, 18.356], [8.715, 3.063, 20.986], [10.244, 1.042, 18.428], [2.351, 1.314, 20.711], [10.126, 4.81, 20.508], [1.569, 4.446, 17.812], [2.353, 8.316, 20.713], [4.877, 4.817, 20.523], [0.792, 9.883, 18.311], [10.082, 10.068, 22.46], [7.598, 1.312, 20.708], [6.072, 10.356, 15.036], [10.011, 8.42, 18.391], [6.977, 0.708, 13.311], [8.565, 8.41, 16.921], [2.65, 6.606, 12.008], [6.807, 4.479, 17.35], [8.789, 10.125, 18.906], [0.544, 9.782, 15.034], [3.8, 0.091, 14.647], [5.727, 3.776, 12.846], [2.842, 3.022, 16.588], [10.291, 5.134, 14.422]]}, "structure_after_r2SCAN": {"cell_angstrom": [10.5, 10.5, 28.0], "elements": "O O O O O Si Si O O O O O O O Si O O Si O O O Si Si Si Si O O Si O O O Si O Si O O O O O O O Si O O O Si O Si O O Si Si O O Si O Si O O Si Si O O O Si O Si O O Si O Si Hf Hf Hf Hf Hf O O O O Hf O O Hf O Hf Hf Hf O O O O Hf O Hf O O O O O O O O O O O O O O O Hf Hf O Hf O Hf O O O Hf O Hf O O O O Hf O Hf O Hf Hf Hf O O O O O O O O O Hf Y O O O O O Y O Y Y", "tags": "1110111100111110000111101000101100000110110110000100000100101100011000012121212121222121221112221112222122112112122122121111221111112122122122111111111111", "positions_angstrom": [[3.453, 8.857, 13.269], [2.542, 9.249, 10.865], [2.031, 4.587, 10.251], [6.349, 4.383, 5.951], [6.891, 9.027, 9.45], [3.3, 8.157, 11.856], [3.026, 5.136, 11.388], [4.736, 7.849, 11.131], [3.03, 7.819, 6.304], [0.044, 4.913, 8.682], [0.125, 0.338, 10.038], [7.99, 2.979, 12.285], [8.277, 0.311, 11.152], [6.529, 6.186, 12.04], [9.858, 9.252, 13.966], [4.617, 9.996, 6.472], [5.6, 1.878, 5.958], [1.66, 4.864, 8.738], [2.139, 3.711, 7.706], [4.455, 5.297, 10.651], [7.306, 8.788, 12.15], [7.138, 3.797, 13.418], [2.607, 9.729, 9.314], [7.954, 4.515, 6.216], [5.533, 6.47, 10.832], [3.749, 8.804, 8.652], [10.024, 2.492, 7.637], [2.183, 3.877, 6.085], [7.108, 2.705, 14.639], [4.959, 3.397, 8.031], [10.323, 9.734, 12.462], [9.491, 3.253, 11.662], [3.728, 3.622, 5.655], [8.817, 10.15, 6.352], [9.662, 0.844, 5.62], [1.021, 2.878, 5.49], [1.15, 9.013, 8.65], [7.88, 5.15, 13.91], [6.416, 6.48, 9.481], [2.187, 6.271, 8.143], [10.212, 4.526, 12.229], [4.507, 2.826, 12.133], [5.723, 0.973, 8.43], [9.297, 8.62, 10.151], [3.174, 0.839, 9.063], [6.803, 7.678, 8.502], [1.872, 5.429, 5.676], [10.202, 9.527, 9.134], [5.679, 7.827, 7.333], [4.692, 1.403, 12.913], [5.149, 3.364, 6.403], [10.038, 2.383, 6.009], [9.385, 9.998, 7.853], [8.171, 4.303, 7.831], [5.798, 0.552, 6.848], [4.703, 2.459, 10.532], [9.48, 3.697, 8.579], [8.848, 3.365, 5.469], [10.238, 1.848, 12.188], [4.233, 8.568, 7.138], [7.877, 9.236, 10.711], [9.241, 3.13, 10.066], [7.244, 10.468, 6.468], [8.555, 5.945, 5.699], [9.135, 7.288, 6.418], [3.2, 3.805, 12.348], [4.532, 1.951, 9.005], [8.223, 7.359, 7.777], [0.26, 7.228, 6.596], [1.817, 6.752, 6.631], [8.934, 8.699, 5.617], [9.931, 0.436, 11.476], [0.864, 1.431, 21.819], [5.036, 5.035, 18.092], [3.459, 3.181, 20.734], [4.572, 8.452, 18.057], [8.707, 6.681, 20.711], [4.149, 3.148, 18.444], [2.343, 4.929, 20.438], [1.68, 5.719, 14.984], [7.588, 4.932, 20.426], [0.353, 1.437, 15.026], [4.83, 3.185, 22.208], [7.272, 10.175, 22.244], [6.124, 1.429, 21.83], [9.806, 3.166, 14.944], [3.46, 6.682, 20.731], [7.492, 10.306, 16.367], [8.705, 10.18, 20.71], [2.016, 3.178, 22.255], [3.583, 6.593, 18.596], [3.487, 8.21, 16.427], [8.534, 10.175, 14.31], [6.124, 4.93, 21.828], [10.074, 3.18, 22.186], [0.869, 4.928, 21.821], [9.458, 7.643, 13.89], [9.131, 1.164, 16.42], [9.178, 5.227, 16.401], [4.869, 1.437, 20.249], [4.87, 8.431, 20.247], [7.273, 6.681, 22.242], [2.015, 6.681, 22.248], [6.021, 9.797, 17.626], [7.589, 8.43, 20.423], [10.116, 1.434, 20.229], [6.846, 1.717, 17.223], [9.272, 3.225, 18.324], [10.117, 8.435, 20.231], [4.016, 5.063, 16.423], [6.683, 7.28, 15.195], [6.126, 8.428, 21.826], [8.161, 3.152, 16.408], [7.272, 3.182, 22.244], [0.868, 8.432, 21.818], [6.046, 6.918, 18.023], [3.458, 10.184, 20.73], [4.828, 10.184, 22.202], [0.74, 7.004, 17.578], [2.014, 10.181, 22.252], [2.471, 6.447, 16.591], [8.88, 6.669, 18.612], [5.034, 1.216, 18.059], [4.046, 1.337, 16.408], [10.075, 6.682, 22.185], [4.828, 6.682, 22.207], [1.048, 1.932, 16.833], [7.598, 6.603, 16.847], [3.736, 10.202, 18.682], [7.453, 7.171, 13.451], [2.187, 1.782, 14.492], [10.328, 5.109, 18.099], [8.706, 3.182, 20.711], [10.26, 1.164, 18.165], [2.341, 1.433, 20.436], [10.117, 4.929, 20.233], [1.586, 4.575, 17.53], [2.344, 8.434, 20.438], [4.867, 4.935, 20.248], [0.806, 10.009, 18.085], [10.072, 10.186, 22.184], [7.588, 1.43, 20.433], [6.041, 10.395, 14.924], [10.041, 8.536, 18.12], [6.887, 0.742, 13.195], [8.563, 8.496, 16.688], [2.599, 6.618, 11.943], [6.798, 4.587, 17.14], [8.785, 10.244, 18.615], [0.493, 9.837, 14.946], [3.739, 0.046, 14.583], [5.667, 3.786, 12.771], [2.822, 3.136, 16.278], [10.27, 5.261, 14.252]]}, "run_times": ["melt and quench of 2 cells with the learned potential PET-MAD, 64 runs (154 atoms): 2,004 to 4,438 s each on 4 vCPUs (AMD EPYC, Intel Xeon).", "r²SCAN relaxation, 128 runs (154 atoms): 98 to 738 s each on 16 vCPUs (AMD EPYC, Intel Xeon).", "HSE06 single point, 4 runs (154 atoms): 364 to 607 s each on 16 vCPUs (AMD EPYC)."]}